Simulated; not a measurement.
{"formula": "MnSc3Se6", "space_group": "R3", "property": "Bader charges", "method": {"name": "r²SCAN, with Bader's analysis of the density", "program": "our DFT code", "known_error": "In our tests on over 100 crystals, our DFT code's and VASP's mean charges of an element differed by 0.01 e in the median, and by about 0.3 e at most, in perchlorates, where our DFT code's match a calculation with all the electrons."}, "notes": ["A Bader charge is not an oxidation state: in a salt it's usually smaller, and in an alloy it also counts how the atoms share the space.", "Our own script averages the atoms' charges, and gives any maximum of the density on a bond between two like atoms of a non-metal or metalloid to those atoms.", "Electrons between the atoms, as in an electride, count as an atom's unless the density has a maximum there.", "The remaining notes are on the crystal's structure and ground state.", "Without a U, r²SCAN can turn an insulating sulfide or selenide with moments into a metal, as r²SCAN did GaV₄S₈ in our tests, though most such metals had no gap in HSE06 either.", "r²SCAN can give a metal moments that are too large, or that the real one lacks, and can choose the wrong order."], "caution": "The crystal's structure or ground state is in some doubt; see the notes after the results.", "values": {"mean_charges_e": {"Mn": 1.23, "Sc": 1.8, "Se": -1.11}, "mean_basin_volumes_Å3": {"Mn": 11.7, "Sc": 10.8, "Se": 31.9}}, "structure": {"cell": {"a": 6.673, "c": 18.304}, "sites": [["Mn", "3a", 0, 0, 0], ["Sc", "3a", 0, 0, 0.1867], ["Sc", "3a", 0, 0, 0.4995], ["Sc", "3a", 0, 0, 0.6862], ["Se", "9b", 0.003, 0.6917, 0.0912], ["Se", "9b", 0.0109, 0.3539, 0.2602]], "relaxed_in": "r²SCAN", "starting_structure": "a calculated one from the Alexandria database"}, "ground_state": {"method": "r²SCAN", "program": "our DFT code", "energy_above_hull_meV_per_atom": 92, "magnetic_order": "ferromagnetic"}, "notes_on_the_results": {"notes": ["The remaining notes are on the crystal's structure and ground state.", "The Mn ions lie on a symmetry axis and, by a rough count from the net moment, may have their d level partly filled. Uniform strains that split it led to no clearly lower state, but no run started from a Jahn–Teller distortion that alternates from ion to ion. So r²SCAN could have missed a gap that needs such a distortion, or an order of the orbitals or charges."]}, "run_times": {"this_property": ["Our DFT code, r²SCAN single point with Bader charges (10 atoms, 432 k-points, spin-polarised): 62 s on 16 vCPUs (AMD EPYC)."]}}